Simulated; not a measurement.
{"title": "SiHCl₃(g) → SiCl₃* + H*, at the two atoms of one dimer (bare Ge and bare Ge) on otherwise Cl-covered Ge(001)-2×1", "sort": "dissociative adsorption", "process": "epitaxy on Ge from the vapour, or its doping, pretreatment or contamination", "equation": "SiHCl₃(g) → SiCl₃* + H*", "surface": "Cl-covered Ge(001)-2×1: rows of dimers, eight to a cell. Each dangling bond bears Cl, except at the reacting site. The site is the two atoms of one dimer (Ge and Ge), which are bare. What it costs to uncover a site isn't counted. In the equation, * marks a group on the surface.", "molecules": ["trichlorosilane"], "series": [{"series": "dissociative adsorption, as the cover of the other sites changes (reaction: SiHCl₃(g) → SiCl₃* + H*; crystal: Ge; face: (001)-2×1; at the two atoms of one dimer (bare Ge and bare Ge))", "what_changes": "the cover of the other sites", "here": "Cl"}, {"series": "dissociative adsorption, as the crystal changes (reaction: SiHCl₃(g) → SiCl₃* + H*; face: (001)-2×1; cover of the other sites: Cl; site: the two atoms of one dimer)", "what_changes": "the crystal", "here": "Ge, at the two atoms of one dimer (bare Ge and bare Ge)"}, {"series": "dissociative adsorption, as the reaction changes (crystal: Ge; face: (001)-2×1; cover of the other sites: Cl; at the two atoms of one dimer (bare Ge and bare Ge))", "what_changes": "the reaction", "here": "SiHCl₃(g) → SiCl₃* + H*"}], "method": {"slab": "The slab has 7 atomic layers, and was built at the bulk's r²SCAN+rVV10 lattice constants. Its lowest two layers are held, as is the underside's ending of H. The top's reconstruction and cover were chosen, and weren't tested against others. For this record DFT relaxed all but the 64 held atoms of the slab's 158 (Ge₁₁₂H₃₂Cl₁₄), in a periodic cell of 16.00 by 16.00 Å at 90° (2.56 nm²) that is 27.5 Å high.", "dft": "Plane-wave PAW DFT in our DFT code, with a cutoff of 510 eV (around which the plane waves fade out), the single k-point (0.25, 0.25), Gaussian smearing of 0.02 eV and a dipole correction. Each gas is one molecule in a box, at the same cutoff. Structures were converged on r²SCAN+rVV10's own forces, to 0.03 eV/Å unless a doubt says otherwise, by our optimiser, in which a learned potential only chooses the next point. Each energy is then a single point with a search for lower electronic states, magnetic ones included. The values in HSE06-D3(BJ), rev-vdW-DF2 and RPBE are such single points on r²SCAN+rVV10's structures, and not those methods' own minima or saddles. RPBE has no dispersion term, so can put a state that dispersion binds, as it does a large adsorbed molecule, far too high.", "search": "Paths were searched with the potential PET-MAD (PET-MAD-S 1.6, learned from r²SCAN without spin), with D3(BJ) added. From 2 choices of reacting atoms it relaxed 96 poses with the bonds half made, tried to climb from 3 of them to saddles, and drove the bonds from 10 other starts, and found 6 paths, repeats included. One of the lowest paths was then tried in DFT. Each saddle has a negative curvature in DFT, and was followed down on both sides. A lower path, or another reaction altogether, may exist. Any barrier between the gas and the path's start wasn't searched for in DFT.", "clusters": "A value “on a cluster” is the slab's in HSE06-D3(BJ), plus the named method's less HSE06-D3(BJ)'s on H13Cl3Ge9Si, which is cut from each structure around the reacting atoms, with H on its 12 cut bonds. A gas is its own cluster. Those runs are our DFT code's, all-electron and scalar-relativistic, with the functionals in x2c-TZVPPall with added diffuse functions, and with no counterpoise correction. Whatever the cluster leaves out, such as most of a molecule's binding by dispersion, stays the hybrid's. As a test of the cut, the change from r²SCAN+rVV10 to HSE06-D3(BJ) in the barrier differs by 0.03 eV between cluster and slab, or 3% of that value.", "zero_point_terms": "They are harmonic, from the vibrations of 11 atoms at and around the reacting bonds, with all the others held. Each is for r²SCAN+rVV10's own states, and needn't suit a method whose value is between others.", "warnings": "The optimiser's points go through the program's interface for dynamics, which can warn of a trajectory's energy whenever the search jumps to an unrelated structure. A real change of electronic state at a given structure shows against its single point, and is then listed as a doubt."}, "known_errors": ["This sort of step missed our check against measurements. Against 3 measured activation energies of hydrides' and HCl's sticking on Si(001) and Ge(001), with zero-point terms added and the lowest of our mechanisms for each, r²SCAN+rVV10 was off by 0.33 eV on average (98% of their mean size), and too low in each. On the same structures the error was 0.26 eV (77%) in HSE06-D3(BJ), 0.21 eV (62%) in rev-vdW-DF2, 0.19 eV (57%) in RPBE. An apparent activation energy of sticking is only a rough measure of the saddle's energy from the gas.", "In 94 random steps of this kind, a second search with two to four times the tries found a path more than 0.1 eV lower, or one with no barrier, in 6, where barriers averaged 1.0 eV. Six slower ones hadn't ended, and neither search can find a mechanism that wasn't among its routes.", "On our structures, mostly of non-metals, VASP's single points repeated 133 of r²SCAN+rVV10's barriers to 0.008 eV on average (1% of their mean size), and 159 reaction energies to 0.012 eV (1%). A finer k-mesh moved such values by under 0.01 eV on average (under 1%), and by 0.17 eV at most.", "Energies are electronic ones, extrapolated to no smearing, with no zero-point, thermal or entropy terms and no spin–orbit coupling. They hold for this slab and coverage, and the slab's size wasn't varied for this case."], "reacting_bonds": {"site_and_mechanism": "SiCl₃ goes to a surface Ge atom and H to the other", "bonds_to_form": ["Si159–Ge12", "H163–Ge11"], "bonds_to_break": ["Si159–H163"]}, "outcome": "One saddle was found on the path.", "values": [{"quantity": "barrier", "definition": "The energy of the saddle less that of the adsorbed complex. The path itself starts 0.25 eV above the latter, and no barrier between those two was calculated.", "eV": {"r²SCAN+rVV10": 1.0, "HSE06-D3(BJ)": 1.06, "rev-vdW-DF2": 1.12, "RPBE": 1.24, "ωB97M-V on a cluster": 1.34}, "agreement": "The slab's 3 methods with dispersion span 0.12 eV, or 12% of r²SCAN+rVV10's value.", "zero_point_term_to_add_eV": {"r²SCAN+rVV10": -0.06}}, {"quantity": "saddle's energy from the gas", "definition": "The energy of the saddle less that of the reactants apart. It's negative where the saddle lies below the gas's level.", "eV": {"r²SCAN+rVV10": 0.32, "HSE06-D3(BJ)": 0.25, "rev-vdW-DF2": 0.49, "RPBE": 1.36, "ωB97M-V on a cluster": 0.53}, "agreement": "The slab's 3 methods with dispersion agree on the sign, and span 0.24 eV, or 75% of r²SCAN+rVV10's value. RPBE, without dispersion, has the same sign as r²SCAN+rVV10.", "zero_point_term_to_add_eV": {"r²SCAN+rVV10": -0.04}}, {"quantity": "reverse barrier", "definition": "The energy of the saddle less that of the path's end.", "eV": {"r²SCAN+rVV10": 1.93, "HSE06-D3(BJ)": 1.99, "rev-vdW-DF2": 1.65, "RPBE": 1.57, "ωB97M-V on a cluster": 2.22}, "agreement": "The slab's 3 methods with dispersion span 0.34 eV, or 18% of r²SCAN+rVV10's value.", "zero_point_term_to_add_eV": {"r²SCAN+rVV10": -0.05}}, {"quantity": "largest rise", "definition": "Each method's own largest rise from one state to a later one, between the reactants and the products, among the states that it calculated. In r²SCAN+rVV10 it's from the adsorbed complex to the saddle.", "eV": {"r²SCAN+rVV10": 1.0, "HSE06-D3(BJ)": 1.06, "rev-vdW-DF2": 1.12, "RPBE": 1.36, "ωB97M-V on a cluster": 1.34}, "agreement": "The slab's 3 methods with dispersion span 0.12 eV, or 12% of r²SCAN+rVV10's value.", "zero_point_term_to_add_eV": {"r²SCAN+rVV10": -0.06}}, {"quantity": "adsorption energy", "definition": "The energy of the adsorbed complex less that of the reactants apart. It's negative where the gas binds, before it reacts. Only places near the reacting sites were searched.", "eV": {"r²SCAN+rVV10": -0.68, "HSE06-D3(BJ)": -0.82, "rev-vdW-DF2": -0.63, "RPBE": 0.12, "ωB97M-V on a cluster": -0.81}, "agreement": "The slab's 3 methods with dispersion agree on the sign, and span 0.19 eV, or 28% of r²SCAN+rVV10's value. RPBE, without dispersion, has the opposite sign to r²SCAN+rVV10.", "zero_point_term_to_add_eV": {"r²SCAN+rVV10": 0.02}}, {"quantity": "reaction energy", "definition": "The energy of the path's end less that of the reactants apart. It's negative where the step releases energy. The product is the minimum in which this path ends, and may not be the lowest.", "eV": {"r²SCAN+rVV10": -1.61, "HSE06-D3(BJ)": -1.75, "rev-vdW-DF2": -1.16, "RPBE": -0.2, "ωB97M-V on a cluster": -1.69}, "agreement": "The slab's 3 methods with dispersion agree on the sign, and span 0.59 eV, or 37% of r²SCAN+rVV10's value. RPBE, without dispersion, has the same sign as r²SCAN+rVV10.", "zero_point_term_to_add_eV": {"r²SCAN+rVV10": 0.01}}], "rate_constants": {"about": "log₁₀ of rates in s⁻¹ over one saddle at one site, by harmonic transition-state theory. Each takes its method's energies, and r²SCAN+rVV10's quantum vibrations of the atoms that the zero-point terms cover, with those under 50 cm⁻¹ raised to that. The spread is that of the methods with dispersion. It isn't the whole error, since tunnelling, other paths, anharmonic motion and the other atoms' entropy are left out. None is given where a barrier is too low for the theory, or from a molecule that the method binds by under 3kT. They haven't been checked against measurements, and aren't rates of growth or etching.", "tables": [{"of": "From the gas over the saddle. It's for a free site and an ideal gas at 1 Torr, and holds while adsorbed molecules mostly desorb again. None is given where they would mostly fill the site.", "rates": [{"celsius": 300, "log10_per_second": {"r²SCAN+rVV10": -2.1, "HSE06-D3(BJ)": -1.5, "rev-vdW-DF2": -3.6, "RPBE": -11.3, "ωB97M-V on a cluster": -4.0}, "spread_in_decades": 2.5}, {"celsius": 400, "log10_per_second": {"r²SCAN+rVV10": -1.6, "HSE06-D3(BJ)": -1.1, "rev-vdW-DF2": -2.9, "RPBE": -9.5, "ωB97M-V on a cluster": -3.2}, "spread_in_decades": 2.1}, {"celsius": 500, "log10_per_second": {"r²SCAN+rVV10": -1.3, "HSE06-D3(BJ)": -0.8, "rev-vdW-DF2": -2.4, "RPBE": -8.1, "ωB97M-V on a cluster": -2.7}, "spread_in_decades": 1.9}]}, {"of": "From the adsorbed complex over the saddle. The molecule can desorb instead, so this doesn't rank gases by how readily they react.", "rates": [{"celsius": 300, "log10_per_second": {"r²SCAN+rVV10": 3.8, "HSE06-D3(BJ)": 3.2, "rev-vdW-DF2": 2.8, "RPBE": null, "ωB97M-V on a cluster": 0.8}, "spread_in_decades": 3.0}, {"celsius": 400, "log10_per_second": {"r²SCAN+rVV10": 5.0, "HSE06-D3(BJ)": 4.6, "rev-vdW-DF2": 4.2, "RPBE": null, "ωB97M-V on a cluster": 2.5}, "spread_in_decades": 2.5}, {"celsius": 500, "log10_per_second": {"r²SCAN+rVV10": 6.0, "HSE06-D3(BJ)": 5.5, "rev-vdW-DF2": 5.2, "RPBE": null, "ωB97M-V on a cluster": 3.7}, "spread_in_decades": 2.3}]}, {"of": "Backwards from the path's end over the saddle.", "rates": [{"celsius": 300, "log10_per_second": {"r²SCAN+rVV10": -3.5, "HSE06-D3(BJ)": -4.1, "rev-vdW-DF2": -1.0, "RPBE": -0.3, "ωB97M-V on a cluster": -6.0}, "spread_in_decades": 5.0}, {"celsius": 400, "log10_per_second": {"r²SCAN+rVV10": -1.0, "HSE06-D3(BJ)": -1.5, "rev-vdW-DF2": 1.1, "RPBE": 1.7, "ωB97M-V on a cluster": -3.2}, "spread_in_decades": 4.3}, {"celsius": 500, "log10_per_second": {"r²SCAN+rVV10": 0.8, "HSE06-D3(BJ)": 0.4, "rev-vdW-DF2": 2.6, "RPBE": 3.2, "ωB97M-V on a cluster": -1.1}, "spread_in_decades": 3.7}]}]}, "states": {"about": "All of these are r²SCAN+rVV10's, unless a key names another method. An atom's number is its place in the cell, and a bonded neighbour is any atom within about 1.3 times the sum of the covalent radii, which at a saddle can be a mere contact. Energies count from the surface before the step, with any arriving gas far away. An imaginary wavenumber is from DFT's curvature along a direction that the optimiser's model gave, so its size is a lower limit. Stiff vibrations are the harmonic ones above 1300 cm⁻¹, of the atoms around the reacting bonds alone. Bader's charges are left out where their basins were doubtful, and on a slab with covalent bonds between like atoms, where their signs can mislead. Löwdin's are on another scale, and are too positive by the electrons that their orbitals miss, as their mean shows. A slab's gap and edges are those of the whole thin slab at its k-points, surface states and underside included, so they aren't the material's own. Those points omit Γ, so they can overstate even the slab's gap, and serve only to compare states. Where a molecule has no bound empty level, its LUMO is a state of its box. The dipole is the whole cell's, and is positive where its positive end is on top.", "in_order": [{"state": "the surface before the step", "is": "a minimum", "bonded_neighbours_Å": {"Ge11": "Ge23 2.43, Ge27 2.44, Ge12 2.53", "Ge12": "Ge11 2.53, Ge28 2.53, Ge24 2.53"}, "loewdin_charges_e": {"Ge11": 0.26, "Ge12": 0.01, "mean of all atoms": 0.03}, "gap_eV": {"r²SCAN+rVV10": 1.1, "HSE06-D3(BJ)": 1.51}, "band_edges_from_the_vacuum_eV": {"r²SCAN+rVV10": {"highest_filled": -6.46, "lowest_empty": -5.36}, "HSE06-D3(BJ)": {"highest_filled": -6.7, "lowest_empty": -5.19}}, "dipole_e_Å": -1.9}, {"state": "the arriving gas", "is": "a molecule of SiHCl₃", "lengths_Å": {"Si159–H163": 1.47}, "stiff_vibrations_per_cm": [2303], "bonded_neighbours_Å": {"Si159": "H163 1.47, Cl162 2.03, Cl160 2.03, Cl161 2.03", "H163": "Si159 1.47"}, "loewdin_charges_e": {"Si159": 1.09, "H163": -0.08, "mean of all atoms": 0.07}, "homo_lumo_gap_eV": {"r²SCAN+rVV10": 7.45, "HSE06-D3(BJ)": 8.21}}, {"state": "the adsorbed complex", "is": "a minimum off the path, the lowest that was found with the gas whole, which may lie at another site", "energy_eV": -0.68, "lengths_Å": {"Si159–H163": 1.46, "Cl160–Ge11": 2.6, "Si159–Ge11": 3.71}, "stiff_vibrations_per_cm": [2313], "bonded_neighbours_Å": {"Ge11": "Ge27 2.45, Ge23 2.45, Ge12 2.58, Cl160 2.60", "Si159": "H163 1.46, Cl161 2.01, Cl162 2.01, Cl160 2.11", "Cl160": "Si159 2.11, Ge11 2.60", "H163": "Si159 1.46"}, "loewdin_charges_e": {"Ge11": 0.22, "Si159": 1.06, "Cl160": -0.09, "H163": -0.07, "mean of all atoms": 0.03}, "gap_eV": {"r²SCAN+rVV10": 1.64, "HSE06-D3(BJ)": 2.04}, "dipole_e_Å": -1.51, "other_bonds_since_the_reactants": "Ge11–Cl160 formed"}, {"state": "the path's start", "is": "a minimum", "energy_eV": -0.43, "lengths_Å": {"Si159–Ge12": 3.91, "H163–Ge11": 2.04, "Si159–H163": 1.53}}, {"state": "the saddle", "is": "a saddle", "energy_eV": 0.32, "lengths_Å": {"Si159–Ge12": 2.88, "H163–Ge11": 1.69, "Si159–H163": 1.73}, "angles_deg": {"H163–Si159–Ge12": 73, "Si159–H163–Ge11": 131}, "imaginary_wavenumber_per_cm": 146, "stiff_vibrations_per_cm": [1506], "bonded_neighbours_Å": {"Ge11": "H163 1.69, Ge27 2.43, Ge23 2.44, Ge12 2.50", "Ge12": "Ge28 2.49, Ge11 2.50, Ge24 2.50, Si159 2.88", "Si159": "H163 1.73, Cl161 2.02, Cl160 2.03, Cl162 2.06, Ge12 2.88", "H163": "Ge11 1.69, Si159 1.73"}, "loewdin_charges_e": {"Ge11": 0.18, "Ge12": -0.08, "Si159": 1.02, "H163": -0.07, "mean of all atoms": 0.03}, "gap_eV": {"r²SCAN+rVV10": 1.34, "HSE06-D3(BJ)": 1.72}, "dipole_e_Å": -1.84}, {"state": "the path's end", "is": "a minimum", "energy_eV": -1.61, "lengths_Å": {"Si159–Ge12": 2.38, "H163–Ge11": 1.53, "Si159–H163": 3.4}, "stiff_vibrations_per_cm": [2108], "bonded_neighbours_Å": {"Ge11": "H163 1.53, Ge23 2.43, Ge27 2.43, Ge12 2.51", "Ge12": "Si159 2.38, Ge28 2.46, Ge24 2.47, Ge11 2.51", "Si159": "Cl160 2.02, Cl161 2.03, Cl162 2.04, Ge12 2.38", "H163": "Ge11 1.53"}, "loewdin_charges_e": {"Ge11": 0.12, "Ge12": -0.04, "Si159": 0.95, "H163": 0.02, "mean of all atoms": 0.03}, "gap_eV": {"r²SCAN+rVV10": 1.74, "HSE06-D3(BJ)": 2.15}, "dipole_e_Å": -1.84}]}, "structures": {"about": "Positions in Å of the reacting groups and the atoms that hold them, with the vacuum along +z. The slab is periodic in its plane, so two bonded atoms may be printed a cell apart. The minima and saddles are r²SCAN+rVV10's.", "the path's start": "Ge11 9.09 8.00 15.13; Ge12 11.56 8.00 15.83; Ge23 8.09 6.00 14.10; Ge24 11.89 6.15 14.14; Ge27 8.10 10.00 14.09; Ge28 11.90 9.85 14.15; Si159 8.69 8.07 18.49; Cl160 9.86 9.68 18.79; Cl161 9.71 6.38 18.85; Cl162 6.97 8.17 19.52; H163 8.30 8.06 17.01", "the saddle": "Ge11 8.90 8.01 15.13; Ge12 11.34 8.04 15.66; Ge23 8.07 5.96 14.10; Ge24 11.91 6.10 14.18; Ge27 8.09 10.03 14.04; Ge28 11.92 9.91 14.13; Si159 9.82 8.10 18.10; Cl160 11.21 9.32 18.93; Cl161 10.18 6.13 18.38; Cl162 8.13 8.55 19.19; H163 8.69 8.15 16.80", "the path's end": "Ge11 8.67 7.99 15.33; Ge12 11.18 8.01 15.44; Ge23 8.10 6.00 14.06; Ge24 11.89 6.04 14.14; Ge27 8.09 9.99 14.08; Ge28 11.88 9.97 14.13; Si159 11.29 8.11 17.82; Cl160 13.13 8.33 18.63; Cl161 10.39 6.43 18.54; Cl162 10.11 9.69 18.36; H163 8.07 7.97 16.74"}, "run_times": ["relaxations with the learned potential PET-MAD and D3(BJ) (158 atoms): 47 s on 8 vCPUs (AMD EPYC).", "r²SCAN+rVV10 relaxation in our DFT code, with the learned potential PET-MAD choosing the steps, 5 runs (158 to 163 atoms): 113 to 419 s each on 16 vCPUs (AMD EPYC, Intel Xeon).", "r²SCAN+rVV10 single point in our DFT code, with a search for lower electronic states, 8 runs (158 to 163 atoms): 208 to 550 s each on 16 vCPUs (AMD EPYC, Intel Xeon).", "search for the step's paths with the learned potential PET-MAD and D3(BJ) (163 atoms): 2,520 s on 16 vCPUs (AMD EPYC).", "r²SCAN+rVV10 relaxation of a molecule in our DFT code, with the learned potential PET-MAD choosing the steps (5 atoms): 15 s on 8 vCPUs (AMD EPYC).", "r²SCAN+rVV10 single point of a molecule in our DFT code, with a search for lower electronic states (5 atoms): 18 s on 8 vCPUs (AMD EPYC).", "r²SCAN+rVV10 search for saddles and their ends in our DFT code, with the learned potential PET-MAD choosing the steps (163 atoms): 905 s on 16 vCPUs (AMD EPYC).", "rev-vdW-DF2 single point of a molecule in our DFT code, with a search for lower electronic states (5 atoms): 12 s on 8 vCPUs (AMD EPYC).", "RPBE single point of a molecule in our DFT code, with a search for lower electronic states (5 atoms): 7 s on 8 vCPUs (AMD EPYC).", "HSE06-D3(BJ) single point of a molecule in our DFT code, with a search for lower electronic states (5 atoms): 16 s on 8 vCPUs (AMD EPYC).", "rev-vdW-DF2 single point in our DFT code, with a search for lower electronic states (158 atoms): 143 s on 16 vCPUs (AMD EPYC).", "RPBE single point in our DFT code, with a search for lower electronic states (158 atoms): 155 s on 16 vCPUs (AMD EPYC).", "HSE06-D3(BJ) single point in our DFT code, with a search for lower electronic states (158 atoms): 40 s on one H200.", "rev-vdW-DF2 single points on 3 structures in our DFT code, with a search for lower electronic states (163 atoms): 612 s on 16 vCPUs (AMD EPYC).", "RPBE single points on 3 structures in our DFT code, with a search for lower electronic states (163 atoms): 2,816 s on 16 vCPUs (Intel Xeon).", "HSE06-D3(BJ) single points on 3 structures in our DFT code, with a search for lower electronic states (163 atoms): 139 s on one H100.", "r²SCAN+rVV10 force constants by finite differences in our DFT code, 4 runs (158 to 163 atoms): 837 to 4,296 s each on 16 vCPUs (AMD EPYC, Intel Xeon).", "r²SCAN+rVV10 force constants by finite differences in our DFT code (5 atoms): 65 s on 8 vCPUs (AMD EPYC).", "single points of a molecule or a capped cluster in HSE06-D3(BJ), ωB97M-V, r²SCAN+rVV10, in a triple-zeta basis, in our DFT code, 2 runs (5 to 21 atoms): 5 to 35 s each on 8 vCPUs (AMD EPYC).", "single points of a molecule or a capped cluster in HSE06-D3(BJ), ωB97M-V, r²SCAN+rVV10, in a triple-zeta basis, in our DFT code, 3 runs (26 atoms): 48 to 77 s each on 16 vCPUs (Intel Xeon)."]}